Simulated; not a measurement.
{"formula": "Ni2VTe3", "space_group": "P2_1/m", "property": "magnetic ground state among collinear orders", "method": {"name": "r²SCAN+rVV10", "program": "dft", "known_error": "On metals of V to Ni other than oxides and halides in our tests, it told rightly whether a magnet has a net moment or is an antiferromagnet in 82 of 96, made strong magnets' net moments 14% too large on average, and gave moments to 13 of 22 that have no magnetic order. Its competing phases and elements may have used any of our builds. Put on one zero, their energies agreed within 0.13 meV per atom in nine of ten, but about one magnetic run in fifty ended in another state."}, "notes": ["The moments are spins alone, and a site's is that within a sphere whose radius is about 0.4 of its atom's shortest bond.", "A label such as Ni2 counts that element's sites, in the structure's order.", "The values with spin–orbit coupling rest on a further run, with no atom moved and the spins started along c. All the others leave it out.", "Plain r²SCAN's moments in the antiferromagnetic metals that we tested were about right where the measured ones are large, but 1 to 2 μB too high where those are about 2 μB or less. Plain r²SCAN also gives moments, small or large, to many metals that have no magnetic order."], "caution": "Some of these results are doubtful; see the notes after them.", "structure": {"cell": {"a": 7.428, "b": 3.706, "c": 10.075, "beta": 108.17}, "sites": [["Ni", "2e", 0.0437, 0.25, 0.435], ["Ni", "2e", 0.5913, 0.25, 0.0871], ["V", "2e", 0.2057, 0.25, 0.6995], ["Te", "2e", 0.5723, 0.25, 0.8317], ["Te", "2e", 0.722, 0.25, 0.4913], ["Te", "2e", 0.9456, 0.25, 0.1722]], "relaxed_in": "r²SCAN+rVV10", "starting_structure": "a calculated one, made by putting other elements into a structure from the Materials Project or the Crystallography Open Database and relaxing it with the learned potential PET-OMat"}, "values": {"magnetic_order": "antiferromagnetic", "kind_of_order_is_decided_in_this_method": true, "net_moment_μB_per_formula_unit": 0.0, "site_moments_μB": {"Ni2": [0.4, -0.4], "V": [1.23, -1.23], "Te1": [0.06, -0.06], "Te3": [0.07, -0.07]}, "with_spin_orbit": {"sizes_of_spin_moments_μB": {"Ni": {"from": 0.0, "to": 0.41}, "V": 1.23}}, "without_it_on_the_same_k_points": {"sizes_of_spin_moments_μB": {"Ni": {"from": 0.0, "to": 0.4}, "V": 1.22}}, "list_of_orders": [{"order": "the ground state's order (spins opposed in none of the V–V pairs at 3.69 Å, all at 4.61 Å, none at 6.53 Å and none at 7.05 Å)", "energy_meV_per_magnetic_atom": -17.4}, {"order": "spins opposed in none of the V–V pairs at 3.69 Å, all at 4.61 Å, none at 6.53 Å and all at 7.05 Å", "energy_meV_per_magnetic_atom": -15.1}, {"order": "spins opposed in none of the V–V pairs at 3.69 Å, all at 4.61 Å, all at 6.53 Å and none at 7.05 Å", "energy_meV_per_magnetic_atom": -9.9}, {"order": "spins opposed in none of the V–V pairs at 3.69 Å, all at 4.61 Å, all at 6.53 Å and all at 7.05 Å", "energy_meV_per_magnetic_atom": -7.4}, {"order": "parallel spins on V with Ni2 opposed", "energy_meV_per_magnetic_atom": 0}, {"order": "spins opposed in all of the V–V pairs at 3.69 Å, half at 4.61 Å, half at 6.53 Å and half at 7.05 Å (0.1 μB on Ni and 0.9 μB on V)", "energy_meV_per_magnetic_atom": 35}]}, "ground_state": {"method": "r²SCAN+rVV10", "program": "dft", "energy_above_hull_meV_per_atom": 1}, "notes_on_the_results": {"notes": ["By their coarse meshes of k-points, the list's energies can be several meV off.", "Spins are parallel out to 3.71 Å, and opposed in all of the V–V pairs at 4.61 Å and in none at 6.53 Å. The spins form (100) layers 2.9 to 4.2 Å apart, two up and two down.", "This is the lowest state found from 42 collinear starts. The list's distances and energies, per V, are from rougher runs with fewer k-points, on the structure relaxed from parallel spins. With the two compared states relaxed and with the full k-points, this state lies 19.5 meV per V below the state that parallel spins led to. The list leaves out further states, from −4.5 up."]}}